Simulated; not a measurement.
{"formula": "AgAl5Te8", "space_group": "P-42m", "property": "Seebeck coefficient against doping and temperature", "of": {"carriers": "electrons"}, "method": {"name": "Boltzmann equation at a constant relaxation time, on r²SCAN's bands with spin–orbit coupling and without rVV10", "program": "The DFT code and BoltzTraP2 26.3.1", "known_error": "In our only tests with gaps over 1 eV in r²SCAN, on three oxides and TiCoSb, whose gaps reach 2.2 eV, it fell short of all 14 measured coefficients, typically by a third. Our checks add no k-points between the lines that a note describes, so a value can occasionally be off by several times what they show, above all where many bands cross near an edge, as in a supercell."}, "notes": ["Each mass is that of one parabolic band with as many electrons and the same conductivity or Seebeck coefficient.", "The values without an axis are for grains of all orientations side by side.", "While one sign of carrier conducts, the coefficient depends on how the relaxation time changes with energy, and not on its length. The second set of values has scattering in proportion to the density of states, which in doped crystals missed measurements by more, nearly always falling short, and sometimes had the wrong sign.", "Doping only moves the Fermi level in the static crystal's bands, which is crude at 10²¹ per cm³. Phonon drag and polarons are left out, and whether the crystal can be so doped or so heated isn't calculated.", "The remaining notes are on the crystal's structure and ground state.", "r²SCAN+rVV10 puts Cu's and Ag's filled d levels too high, so such a compound's gap is typically 0.6 to 1.1 eV too narrow, and can close."], "caution": "The crystal's structure or ground state is in some doubt; see the notes after the results.", "structure": {"cell": {"a": 5.94, "c": 12.338}, "sites": [["Ag", "1a", 0, 0, 0], ["Al", "1b", 0.5, 0.5, 0.5], ["Al", "4m", 0, 0.5, 0.2516], ["Te", "4n", 0.2329, 0.2329, 0.3871], ["Te", "4n", 0.2696, 0.2696, 0.8716]], "relaxed_in": "r²SCAN+rVV10", "starting_structure": "a calculated one, made by putting other elements into a structure from the Materials Project or the Crystallography Open Database and relaxing it with the learned potential PET-OMat"}, "values": {"net_doping_per_cm3": [1e+18, 1e+19, 1e+20, 1e+21], "seebeck_coefficient_microvolt_per_K": {"300 K": [-512, -317, -150, -49], "600 K": [-628, -430, -243, -94], "900 K": [-684, -493, -300, -130]}, "seebeck_coefficient_with_scattering_by_density_of_states_microvolt_per_K": {"300 K": [-436, -244, -88, -26], "600 K": [-546, -350, -169, -51], "900 K": [-609, -415, -225, -77]}, "seebeck_coefficient_by_axis_microvolt_per_K": {"a": {"300 K": [-520, -325, -158, -51], "600 K": [-639, -441, -253, -99], "900 K": [-693, -504, -309, -136]}, "c": {"300 K": [-494, -299, -129, -38], "600 K": [-596, -398, -211, -70], "900 K": [-654, -457, -264, -100]}}, "conductivity_over_relaxation_time_1e18_per_ohm_m_s": {"300 K": [0.053, 0.53, 5.2, 48], "600 K": [0.051, 0.5, 5.0, 46], "900 K": [0.049, 0.48, 4.8, 45]}, "conductivity_over_relaxation_time_by_axis_1e18_per_ohm_m_s": {"a": {"300 K": [0.055, 0.55, 5.6, 59], "600 K": [0.056, 0.56, 5.7, 57], "900 K": [0.057, 0.57, 5.7, 56]}, "c": {"300 K": [0.05, 0.49, 4.4, 26], "600 K": [0.039, 0.39, 3.6, 24], "900 K": [0.032, 0.31, 3.0, 22]}}, "undoped_seebeck_coefficient_microvolt_per_K": {"600 K": -269, "900 K": -193}, "undoped_seebeck_coefficient_with_scattering_by_density_of_states_microvolt_per_K": {"600 K": -693, "900 K": -397}, "undoped_seebeck_coefficient_by_axis_microvolt_per_K": {"a": {"600 K": -92, "900 K": -92}, "c": {"600 K": -1190, "900 K": -829}}, "undoped_conductivity_over_relaxation_time_1e18_per_ohm_m_s": {"600 K": 4.8e-05, "900 K": 0.0058}, "undoped_conductivity_over_relaxation_time_by_axis_1e18_per_ohm_m_s": {"a": {"600 K": 6.1e-05, "900 K": 0.0075}, "c": {"600 K": 2.3e-05, "900 K": 0.0024}}, "undoped_carriers_of_each_sign_per_cm3": {"600 K": 590000000000000.0, "900 K": 7.4e+16}, "fermi_level_above_the_conduction_band_bottom_eV": {"300 K": [-0.08, -0.02, 0.06, 0.25], "600 K": [-0.23, -0.11, 0.02, 0.24], "900 K": [-0.41, -0.23, -0.04, 0.22]}, "conductivity_mass_in_electron_masses": {"300 K": [0.53, 0.53, 0.55, 0.59], "600 K": [0.56, 0.56, 0.57, 0.61], "900 K": [0.58, 0.59, 0.59, 0.63]}, "seebeck_mass_in_electron_masses": {"300 K": [1.2, 1.2, 1.3, 1.6], "600 K": [1.4, 1.4, 1.5, 1.7], "900 K": [1.5, 1.5, 1.6, 1.7]}, "highest_power_factor_over_relaxation_time_1e10_W_per_m_K2_s": {"300 K": 14, "600 K": 43, "900 K": 76}, "doping_at_that_power_factor_per_cm3": {"300 K": 4e+20, "600 K": 6e+20, "900 K": 9e+20}, "seebeck_coefficient_at_that_power_factor_microvolt_per_K": {"300 K": -83, "600 K": -121, "900 K": -135}, "with_a_coefficient_of_at_least_100_microvolt_per_K": {"highest_power_factor_over_relaxation_time_1e10_W_per_m_K2_s": {"300 K": 14}, "doping_at_that_power_factor_per_cm3": {"300 K": 3e+20}, "seebeck_coefficient_at_that_power_factor_microvolt_per_K": {"300 K": -100}}, "gap_of_these_bands_eV": 1.29}, "ground_state": {"method": "r²SCAN+rVV10", "program": "dft", "energy_above_hull_meV_per_atom": 8, "magnetic_order": "none"}, "notes_on_the_results": {"notes": ["The bands have a gap of 1.29 eV, against a gap of 1.30 eV without spin–orbit coupling.", "The sums count the calculated bands' states within 1.2 eV of the band edges, with BoltzTraP2's limit on the Fermi function's argument (fd._FD_XMAX) set to 60. For the second set, our script finds the mean squared velocity at each energy in bins of 0.005 meV, on up to eight randomly shifted k-meshes.", "BoltzTraP2 interpolated the bands from 631 k-points that symmetry leaves distinct, and misses further points near the edges by about 1 meV. The crystal's lattice planes lie up to 12.3 Å apart, so each k-point near a band edge was put on a line of 16 across the zone, at right angles to those planes. As a check, the sums were repeated with lines of half as many, and with a Fourier series that is smoother from one line to the next, each time with other random shifts. That changes the given tables of Seebeck coefficients and conductivities by 4% or less, with a coefficient's size taken as at least 86 μV/K and at most 500.", "The undoped values hang on the gap, and the coefficient above all on the assumption that electrons and holes have the same relaxation time. At 600 and 900 K they hold only for a perfect crystal, since a real one's defects can outnumber so few carriers. At 300 K so few carriers cross the gap that they aren't given.", "The highest power factor is sought among the dopings of 10¹⁷ to 10²¹ per cm³ that give the coefficient the carriers' own sign, and leave the Fermi level within 0.5 eV of the gap. At 300 K its coefficient is under 100 μV/K in size, so the carriers' own conduction of heat would leave a poor thermoelectric.", "The remaining notes are on the crystal's structure and ground state.", "Another structure of this formula, one built by analogy with a form of AgIn₅Te₈, in space group C2, lies 6 meV per atom below the crystal."]}, "run_times": {"this_property": ["r²SCAN single point, 2 runs (14 atoms): 16 s (32 k-points) and 29 s (100 k-points) on 4 vCPUs (AMD EPYC).", "r²SCAN single point with band energies, 2 runs (14 atoms, 32 k-points): 21 s (bands at 9 k-points) and 31 s (bands at 25 k-points) on 4 vCPUs (AMD EPYC).", "r²SCAN+SOC single point with band energies, 3 runs (14 atoms, 32 k-points): from 34 s (bands at 18 k-points) to 4.1 min (bands at 161 k-points) on 16 vCPUs (Intel Xeon), summing to 5.9 min.", "r²SCAN+SOC single point with band energies, 2 runs (14 atoms, 32 k-points, bands at 203 k-points): 7.1 to 8.8 min each on 16 vCPUs (Intel Xeon).", "BoltzTraP2, band interpolation and Boltzmann transport, 3 runs (14 atoms, 24 bands): from 13 s (326 irreducible k-points) to 19 s (631 irreducible k-points) on 4 vCPUs (Intel Xeon), summing to 49 s.", "Together these used 6.0 vCPU-hours."]}}